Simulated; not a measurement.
{"formula": "AgAuSn3", "space_group": "C2/c", "property": "Bader charges", "method": {"name": "r²SCAN, with Bader's analysis of the density", "program": "our DFT code", "known_error": "In our tests on over 100 crystals, our DFT code's and VASP's mean charges of an element differed by 0.01 e in the median, and by about 0.3 e at most, in perchlorates, where our DFT code's match a calculation with all the electrons."}, "notes": ["A Bader charge is not an oxidation state: in a salt it's usually smaller, and in an alloy it also counts how the atoms share the space.", "Our own script averages the atoms' charges, and gives any maximum of the density on a bond between two like atoms of a non-metal or metalloid to those atoms.", "Electrons between the atoms, as in an electride, count as an atom's unless the density has a maximum there.", "The values leave out spin–orbit coupling.", "The remaining notes are on the crystal's structure and ground state.", "r²SCAN puts grey tin, the reference for Sn, about 0.1 eV per atom too far below white tin, the metal (against the real difference in Mehl et al., arXiv:2010.07168). So a metal's formation energy can be about 0.1 eV too high for each Sn atom, as our fit to measured intermetallics also finds, with a wide scatter. That changes its energy above the hull only where elemental Sn is a competing phase."], "values": {"mean_charges_e": {"Ag": -0.23, "Au": -0.87, "Sn": 0.37}, "mean_basin_volumes_Å3": {"Ag": 20.9, "Au": 24.9, "Sn": 24.1}}, "structure": {"cell": {"a": 12.268, "b": 6.647, "c": 11.925, "beta": 103.58}, "sites": [["Ag", "8f", 0.1363, 0.0543, 0.6405], ["Au", "4c", 0.25, 0.25, 0], ["Au", "4e", 0, 0.2438, 0.25], ["Sn", "8f", 0.026, 0.2829, 0.0188], ["Sn", "8f", 0.1329, 0.3956, 0.7831], ["Sn", "8f", 0.2076, 0.1164, 0.3843]], "relaxed_in": "r²SCAN", "starting_structure": "a calculated one from the Alexandria database"}, "ground_state": {"method": "r²SCAN", "program": "our DFT code", "energy_above_hull_meV_per_atom": 80, "magnetic_order": "none"}, "run_times": {"this_property": ["Our DFT code, r²SCAN single point with Bader charges (20 atoms, 192 k-points): 51 s on 16 vCPUs (Intel Xeon)."]}}